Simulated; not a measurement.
{"formula": "DyZnTl", "space_group": "P6_3/mmc", "property": "Bader charges", "method": {"name": "r²SCAN, with Bader's analysis of the density", "program": "our DFT code", "known_error": "In our tests on ten compounds of lanthanides with 4f in the core, our DFT code's charge on the lanthanide was 0.03 to 0.08 e higher than VASP's, and no other element's differed by more."}, "notes": ["A Bader charge is not an oxidation state: in a salt it's usually smaller, and in an alloy it also counts how the atoms share the space.", "Our own script averages the atoms' charges, and gives any maximum of the density on a bond between two like atoms of a non-metal or metalloid to those atoms.", "Electrons between the atoms, as in an electride, count as an atom's unless the density has a maximum there.", "The values leave out spin–orbit coupling.", "The remaining notes are on the crystal's structure and ground state.", "A real form can lie above another if it is made at high pressure or temperature. DFT can also misrank two forms, as r²SCAN puts rutile above anatase, and hcp Co above bcc.", "Dy is calculated as trivalent, with its 4f electrons held in the core, so their moment and levels are left out. Its PAW file is pslibrary's, regenerated with an added f projector that was set by agreement with VASP.", "The ground state's values with spin–orbit coupling are our DFT code's without it, plus the changes that VASP finds in r²SCAN, since our DFT code can't add it with our PAW files that hold 4f electrons in the core."], "structure": {"cell": {"a": 4.627, "c": 7.332}, "sites": [["Dy", "2a", 0, 0, 0], ["Zn", "2c", "1/3", "2/3", 0.25], ["Tl", "2d", "1/3", "2/3", 0.75]], "relaxed_in": "r²SCAN", "starting_structure": "a calculated one from the Materials Project"}, "values": {"mean_charges_e": {"Dy": 1.49, "Zn": -0.27, "Tl": -1.22}, "mean_basin_volumes_Å3": {"Dy": 18.6, "Zn": 19.0, "Tl": 30.4}}, "ground_state": {"method": "r²SCAN", "program": "our DFT code", "energy_above_hull_meV_per_atom": 57, "magnetic_order_without_4f_moments": "none"}, "notes_on_the_results": {"notes": ["The remaining notes are on the crystal's structure and ground state.", "The crystal lies 57 meV per atom above another structure of this formula, one from OQMD in space group P6_3mc."]}, "run_times": {"this_property": ["Our DFT code, r²SCAN single point with Bader charges (6 atoms, 847 k-points): 18 s on 4 vCPUs (AMD EPYC)."]}}